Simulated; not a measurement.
{"series": "a proton's hop in amorphous InGaZnO₄, towards the channel's middle, in a stack of amorphous SiO₂ on amorphous InGaZnO₄ (model 2), by its depth at interface 2, amorphous InGaZnO₄ over amorphous SiO₂", "what_changes": "its depth, and with it the local bonds and strain, which differ from site to site", "about": "These values are gathered from the members' own records, and the series may have further members that aren't given here. A pair of members is compared in the methods that have both. The methods disagree on it if two put it in opposite orders, each by more than any stated margin, and it's otherwise too close to tell if one is within that margin. Signs are counted likewise. A percentage is null where the mean size is within the margin. Agreement between methods doesn't show that they're right.", "quantities": [{"quantity": "the barrier from the start, in eV", "methods_and_checks": ["Plane-wave PAW DFT, with waves that fade out about a cutoff of 510 eV and end at 561, the one k-point (¼, ¼, ¼) and 0.01 eV of Gaussian smearing. A learned potential proposed each route, and r²SCAN and HSE06 each relaxed its ends and its elastic band, unless a member's note says otherwise. The other hybrids are single points on HSE06's path, and the other functionals on r²SCAN's. Each member has its own lowest route, so the partner atoms can differ, as well as what the series changes. A route has a start and an end. Each is this route's own local minimum, with the reactants or the products side by side, and their lowest form can lie well under it. Against 10 measured activation energies of H₂'s reaction with dangling bonds and of the H's loss, with zero-point terms, HSE06 was 0.35 eV off on average (16% of their size). That missed our marks, but beat predicting no change between like cases. The others' mean misses were: HISS 0.36 eV (17%), r²SCAN 0.39 eV (18%). At the Si and Ge of a channel, its barriers counted from H₂ in the gas were on average 0.33 eV too low (21%), and its energies to free an H atom 0.48 eV too high (18%). Some of the measured barriers count from H₂ dissolved in the oxide, which could move that first error by 0.1 eV (6%) either way. Those are all in Si, SiGe, SiC or SiO₂, and no other material's, passivant's or step's energy was checked."], "members": [{"member": "at a depth of 1.3 Å (O227, which was bonded to two In and one Zn)", "note": "The two paths differ in whether In35–O225 and Zn53–O139 change, so some of the functionals' spread may come from that.", "HSE06": 1.36, "HISS": 1.47, "r²SCAN": 1.29}, {"member": "at a depth of 2.1 Å (O68, which was bonded to two In, one Ga and one Zn)", "note": "In HSE06 and r²SCAN the program warned that an end may lie above its minimum, which would make the barrier from it too low. In r²SCAN another route's start, with the reactants placed otherwise, lies 0.19 eV under this one's, so the barrier from there is that much higher. The two paths differ in whether In22–O92, Zn45–O63 and In27–O63 change, so some of the functionals' spread may come from that.", "HSE06": 0.67, "HISS": 0.83, "r²SCAN": 0.62}, {"member": "at a depth of 3.4 Å (O70, which was bonded to one Ga, one In and one Zn)", "note": "In HSE06 the program warned that an end may lie above its minimum, which would make the barrier from it too low. In r²SCAN another route's end, with the products placed otherwise, lies 0.10 eV under this one's, so the barrier from there is that much higher. The two paths differ in whether Zn59–O131 changes, so some of the functionals' spread may come from that.", "HSE06": 0.51, "HISS": 0.55, "r²SCAN": 0.64}, {"member": "at a depth of 4.4 Å (O73, which was bonded to one Ga, one In and one Zn)", "note": "In r²SCAN the end lies under 0.03 eV below the top, and so is hardly a minimum. The two paths differ in whether Zn59–O109 and In40–O214 change, so some of the functionals' spread may come from that.", "HSE06": 0.91, "HISS": 0.95, "r²SCAN": 0.93}, {"member": "at a depth of 6.4 Å (O65, which was bonded to two Ga, one In and one Zn)", "note": "In HSE06 and r²SCAN an atom over 5 Å away moves by over 0.4 Å between the ends, so the energies may include a change in the stack itself. In r²SCAN another route's end, with the products placed otherwise, lies 0.11 eV under this one's, so the barrier from there is that much higher. The two paths differ in whether In27–O63 and Zn59–O109 change, so some of the functionals' spread may come from that.", "HSE06": 0.11, "HISS": 0.19, "r²SCAN": 0.09}], "agreement": {"margin": 0.05, "all methods": {"on_each_member's_sign": {"agree": 5, "disagree": 0}, "on_each_pair's_order": {"agree": 9, "disagree": 0, "too_close_to_tell": 1}}, "HISS against HSE06": {"on_each_member's_sign": {"agree": 5, "disagree": 0}, "on_each_pair's_order": {"agree": 10, "disagree": 0}, "mean_difference": 0.086, "mean_absolute_difference_as_percent_of_the_mean_size": 12.1, "mean_absolute_difference_in_changes_between_members_as_percent_of_their_mean_size": 10.7}, "r²SCAN against HSE06": {"on_each_member's_sign": {"agree": 5, "disagree": 0}, "on_each_pair's_order": {"agree": 9, "disagree": 0, "too_close_to_tell": 1}, "mean_difference": 0.002, "mean_absolute_difference_as_percent_of_the_mean_size": 8.1, "mean_absolute_difference_in_changes_between_members_as_percent_of_their_mean_size": 16.2}}}, {"quantity": "the reverse barrier, in eV", "methods_and_checks": ["Plane-wave PAW DFT, with waves that fade out about a cutoff of 510 eV and end at 561, the one k-point (¼, ¼, ¼) and 0.01 eV of Gaussian smearing. A learned potential proposed each route, and r²SCAN and HSE06 each relaxed its ends and its elastic band, unless a member's note says otherwise. The other hybrids are single points on HSE06's path, and the other functionals on r²SCAN's. Each member has its own lowest route, so the partner atoms can differ, as well as what the series changes. A route has a start and an end. Each is this route's own local minimum, with the reactants or the products side by side, and their lowest form can lie well under it. Against 10 measured activation energies of H₂'s reaction with dangling bonds and of the H's loss, with zero-point terms, HSE06 was 0.35 eV off on average (16% of their size). That missed our marks, but beat predicting no change between like cases. The others' mean misses were: HISS 0.36 eV (17%), r²SCAN 0.39 eV (18%). At the Si and Ge of a channel, its barriers counted from H₂ in the gas were on average 0.33 eV too low (21%), and its energies to free an H atom 0.48 eV too high (18%). Some of the measured barriers count from H₂ dissolved in the oxide, which could move that first error by 0.1 eV (6%) either way. Those are all in Si, SiGe, SiC or SiO₂, and no other material's, passivant's or step's energy was checked."], "members": [{"member": "at a depth of 1.3 Å (O227, which was bonded to two In and one Zn)", "note": "The two paths differ in whether In35–O225 and Zn53–O139 change, so some of the functionals' spread may come from that.", "HSE06": 0.33, "HISS": 0.41, "r²SCAN": 0.28}, {"member": "at a depth of 2.1 Å (O68, which was bonded to two In, one Ga and one Zn)", "note": "In HSE06 and r²SCAN the program warned that an end may lie above its minimum, which would make the barrier from it too low. In r²SCAN another route's start, with the reactants placed otherwise, lies 0.19 eV under this one's, so the barrier from there is that much higher. The two paths differ in whether In22–O92, Zn45–O63 and In27–O63 change, so some of the functionals' spread may come from that.", "HSE06": 1.7, "HISS": 1.97, "r²SCAN": 1.58}, {"member": "at a depth of 3.4 Å (O70, which was bonded to one Ga, one In and one Zn)", "note": "In HSE06 the program warned that an end may lie above its minimum, which would make the barrier from it too low. In r²SCAN another route's end, with the products placed otherwise, lies 0.10 eV under this one's, so the barrier from there is that much higher. The two paths differ in whether Zn59–O131 changes, so some of the functionals' spread may come from that.", "HISS": 1.12, "r²SCAN": 1.05}, {"member": "at a depth of 4.4 Å (O73, which was bonded to one Ga, one In and one Zn)", "note": "In r²SCAN the end lies under 0.03 eV below the top, and so is hardly a minimum. The two paths differ in whether Zn59–O109 and In40–O214 change, so some of the functionals' spread may come from that.", "HSE06": 0.03, "HISS": 0.06, "r²SCAN": 0.01}, {"member": "at a depth of 6.4 Å (O65, which was bonded to two Ga, one In and one Zn)", "note": "In HSE06 and r²SCAN an atom over 5 Å away moves by over 0.4 Å between the ends, so the energies may include a change in the stack itself. In r²SCAN another route's end, with the products placed otherwise, lies 0.11 eV under this one's, so the barrier from there is that much higher. The two paths differ in whether In27–O63 and Zn59–O109 change, so some of the functionals' spread may come from that.", "HSE06": 0.68, "HISS": 0.77, "r²SCAN": 0.58}]}, {"quantity": "the reaction energy, in eV", "methods_and_checks": ["Plane-wave PAW DFT, with waves that fade out about a cutoff of 510 eV and end at 561, the one k-point (¼, ¼, ¼) and 0.01 eV of Gaussian smearing. A learned potential proposed each route, and r²SCAN and HSE06 each relaxed its ends and its elastic band, unless a member's note says otherwise. The other hybrids are single points on HSE06's path, and the other functionals on r²SCAN's. Each member has its own lowest route, so the partner atoms can differ, as well as what the series changes. A route has a start and an end. Each is this route's own local minimum, with the reactants or the products side by side, and their lowest form can lie well under it. Against 10 measured activation energies of H₂'s reaction with dangling bonds and of the H's loss, with zero-point terms, HSE06 was 0.35 eV off on average (16% of their size). That missed our marks, but beat predicting no change between like cases. The others' mean misses were: HISS 0.36 eV (17%), r²SCAN 0.39 eV (18%). At the Si and Ge of a channel, its barriers counted from H₂ in the gas were on average 0.33 eV too low (21%), and its energies to free an H atom 0.48 eV too high (18%). Some of the measured barriers count from H₂ dissolved in the oxide, which could move that first error by 0.1 eV (6%) either way. Those are all in Si, SiGe, SiC or SiO₂, and no other material's, passivant's or step's energy was checked."], "members": [{"member": "at a depth of 1.3 Å (O227, which was bonded to two In and one Zn)", "note": "The two paths differ in whether In35–O225 and Zn53–O139 change, so some of the functionals' spread may come from that.", "HSE06": 1.03, "HISS": 1.07, "r²SCAN": 1.01}, {"member": "at a depth of 2.1 Å (O68, which was bonded to two In, one Ga and one Zn)", "note": "In HSE06 and r²SCAN the program warned that an end may lie above its minimum, which would make the barrier from it too low. In r²SCAN another route's start, with the reactants placed otherwise, lies 0.19 eV under this one's, so the barrier from there is that much higher. The two paths differ in whether In22–O92, Zn45–O63 and In27–O63 change, so some of the functionals' spread may come from that."}, {"member": "at a depth of 3.4 Å (O70, which was bonded to one Ga, one In and one Zn)", "note": "In HSE06 the program warned that an end may lie above its minimum, which would make the barrier from it too low. In r²SCAN another route's end, with the products placed otherwise, lies 0.10 eV under this one's, so the barrier from there is that much higher. The two paths differ in whether Zn59–O131 changes, so some of the functionals' spread may come from that.", "HSE06": -0.5, "HISS": -0.56, "r²SCAN": -0.41}, {"member": "at a depth of 4.4 Å (O73, which was bonded to one Ga, one In and one Zn)", "note": "In r²SCAN the end lies under 0.03 eV below the top, and so is hardly a minimum. The two paths differ in whether Zn59–O109 and In40–O214 change, so some of the functionals' spread may come from that.", "HSE06": 0.88, "HISS": 0.89, "r²SCAN": 0.92}, {"member": "at a depth of 6.4 Å (O65, which was bonded to two Ga, one In and one Zn)", "note": "In HSE06 and r²SCAN an atom over 5 Å away moves by over 0.4 Å between the ends, so the energies may include a change in the stack itself. In r²SCAN another route's end, with the products placed otherwise, lies 0.11 eV under this one's, so the barrier from there is that much higher. The two paths differ in whether In27–O63 and Zn59–O109 change, so some of the functionals' spread may come from that.", "HSE06": -0.56, "HISS": -0.58, "r²SCAN": -0.5}]}]}